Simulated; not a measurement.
{"formula": "Mo2O2(PO4)(P2O7)", "space_group": "P2_1/c", "property": "electric field gradients and quadrupole couplings", "method": {"name": "r²SCAN+U (U = 2.7 eV on Mo)", "program": "dft", "known_error": "In our tests on 74 crystals, none a known magnet or with a U, 83 quadrupole couplings lay typically 10% from the measured ones, but small ones can be far off, and in four salts with nearly degenerate d orbitals Fe's Mössbauer splittings were mostly 1.6 to 3 times too large."}, "notes": ["The gradients are for atoms at rest. Vzz is the tensor's principal value of largest size. A coupling is the size of eQVzz/h, for the isotope's tabulated quadrupole moment Q (Stone, IAEA, INDC(NDS)-0833, 2021). A site's number counts its element's sites in the structure's order.", "The gradients are those of the magnetic state, whose order, uneven filling of the orbitals or slight distortion can give a site a gradient or an asymmetry that the structure's symmetry forbids. Where it makes a site's atoms differ, the largest is given. An NQR line leaves out the hyperfine field of that order, which would split it.", "The remaining notes are on the crystal's structure and ground state.", "The gap in r²SCAN+U may be too narrow, but a U on Mo or W can also open a gap in a crystal that is really a metal.", "r²SCAN+U can choose the wrong magnetic order, or give one to a crystal that really has none.", "A U can give moments to a compound with one d electron that really has none, as it does the metal SrVO₃, and VO₂, whose ions really pair."], "caution": "The crystal's structure or ground state is in some doubt; see the notes after the results.", "structure": {"cell": {"a": 9.765, "b": 18.918, "c": 6.349, "beta": 106.01}, "sites": [["Mo", "4e", 0.0674, 0.158, 0.3748], ["Mo", "4e", 0.384, 0.629, 0.8106], ["P", "4e", 0.0351, 0.6765, 0.6658], ["P", "4e", 0.2908, 0.5903, 0.267], ["P", "4e", 0.3096, 0.0349, 0.5112], ["O", "4e", 0.0512, 0.1559, 0.6747], ["O", "4e", 0.0584, 0.158, 0.0661], ["O", "4e", 0.0622, 0.7434, 0.1788], ["O", "4e", 0.1337, 0.6081, 0.217], ["O", "4e", 0.1565, 0.0677, 0.418], ["O", "4e", 0.1705, 0.6348, 0.7134], ["O", "4e", 0.2128, 0.208, 0.443], ["O", "4e", 0.2971, 0.5066, 0.2225], ["O", "4e", 0.3413, 0.5142, 0.8477], ["O", "4e", 0.3685, 0.6273, 0.1227], ["O", "4e", 0.3746, 0.5986, 0.5041], ["O", "4e", 0.4099, 0.0955, 0.5892], ["O", "4e", 0.4207, 0.7141, 0.8024]], "relaxed_in": "r²SCAN+U (U = 2.7 eV on Mo)", "starting_structure": "a calculated one from the Materials Project"}, "values": {"sites": {"Mo1": {"Vzz_1e21_V_per_m2": -11.1, "asymmetry": 0.13, "isotope": "95Mo", "quadrupole_coupling_size_MHz": 5.93, "highest_NQR_line_MHz": 1.77}, "Mo2": {"Vzz_1e21_V_per_m2": 5.28, "asymmetry": 0.37, "isotope": "95Mo", "quadrupole_coupling_size_MHz": 2.81, "highest_NQR_line_MHz": 0.821}, "P1": {"Vzz_1e21_V_per_m2": -2.1, "asymmetry": 0.42}, "P2": {"Vzz_1e21_V_per_m2": 5.1, "asymmetry": 0.14}, "P3": {"Vzz_1e21_V_per_m2": -4.98, "asymmetry": 0.62}, "O1": {"Vzz_1e21_V_per_m2": 10.3, "asymmetry": 0.43, "Vzz_axis": "towards a neighbouring P", "isotope": "17O", "quadrupole_coupling_size_MHz": 6.4, "highest_NQR_line_MHz": 1.86}, "O2": {"Vzz_1e21_V_per_m2": 10.0, "asymmetry": 0.48, "Vzz_axis": "at 12° to its shortest bond (to P)", "isotope": "17O", "quadrupole_coupling_size_MHz": 6.21, "highest_NQR_line_MHz": 1.79}, "O3": {"Vzz_1e21_V_per_m2": 9.64, "asymmetry": 0.07, "Vzz_axis": "at 15° to its shortest bond (to P)", "isotope": "17O", "quadrupole_coupling_size_MHz": 5.97, "highest_NQR_line_MHz": 1.79}, "O4": {"Vzz_1e21_V_per_m2": 9.91, "asymmetry": 0.02, "Vzz_axis": "towards a neighbouring P", "isotope": "17O", "quadrupole_coupling_size_MHz": 6.13, "highest_NQR_line_MHz": 1.84}, "O5": {"Vzz_1e21_V_per_m2": 9.42, "asymmetry": 0.26, "Vzz_axis": "towards a neighbouring P", "isotope": "17O", "quadrupole_coupling_size_MHz": 5.83, "highest_NQR_line_MHz": 1.73}, "O6": {"Vzz_1e21_V_per_m2": 10.6, "asymmetry": 0.2, "Vzz_axis": "towards a neighbouring P", "isotope": "17O", "quadrupole_coupling_size_MHz": 6.59, "highest_NQR_line_MHz": 1.96}, "O7": {"Vzz_1e21_V_per_m2": -5.9, "asymmetry": 0.53, "Vzz_axis": "towards a neighbouring Mo", "isotope": "17O", "quadrupole_coupling_size_MHz": 3.66, "highest_NQR_line_MHz": 1.04}, "O8": {"Vzz_1e21_V_per_m2": 13.3, "asymmetry": 0.39, "Vzz_axis": "at 24° to its shortest bond (to P)", "isotope": "17O", "quadrupole_coupling_size_MHz": 8.23, "highest_NQR_line_MHz": 2.4}, "O9": {"Vzz_1e21_V_per_m2": 8.76, "asymmetry": 0.1, "Vzz_axis": "towards a neighbouring P", "isotope": "17O", "quadrupole_coupling_size_MHz": 5.42, "highest_NQR_line_MHz": 1.62}, "O10": {"Vzz_1e21_V_per_m2": 10.6, "asymmetry": 0.28, "Vzz_axis": "towards a neighbouring P", "isotope": "17O", "quadrupole_coupling_size_MHz": 6.57, "highest_NQR_line_MHz": 1.94}, "O11": {"Vzz_1e21_V_per_m2": 11.0, "asymmetry": 0.06, "Vzz_axis": "towards a neighbouring P", "isotope": "17O", "quadrupole_coupling_size_MHz": 6.84, "highest_NQR_line_MHz": 2.05}, "O12": {"Vzz_1e21_V_per_m2": 10.5, "asymmetry": 0.2, "Vzz_axis": "towards a neighbouring P", "isotope": "17O", "quadrupole_coupling_size_MHz": 6.49, "highest_NQR_line_MHz": 1.93}, "O13": {"Vzz_1e21_V_per_m2": -5.02, "asymmetry": 0.25, "Vzz_axis": "towards a neighbouring Mo", "isotope": "17O", "quadrupole_coupling_size_MHz": 3.11, "highest_NQR_line_MHz": 0.92}}}, "ground_state": {"method": "r²SCAN+U", "program": "dft", "energy_above_hull_meV_per_atom": 1, "magnetic_order": "ferromagnetic", "kind_of_order_is_decided_in_this_method": false}, "notes_on_the_results": {"notes": ["By Löwdin's projections, O11's p orbital along the axis of Vzz holds 1.53 electrons, and the two across it 1.78 each on average; O6's p orbital along the axis of Vzz holds 1.53 electrons, and the two across it 1.78 each on average; O8's p orbital along the axis of Vzz holds 1.48 electrons, and the two across it 1.80 each on average. These counts move charge from anions to cations, so they compare only between sites with like neighbours, and to about 0.03 electron. In our tests such counts followed large changes of a gradient, but not always those of about 10%.", "The remaining notes are on the crystal's structure and ground state.", "The crystal's relaxation began in space group P2_1 with 72 atoms in the primitive cell, and ended within 0.03 Å of the higher symmetry of space group P2_1/c.", "The magnetic order is undecided, since the lowest states are too close to rank with confidence.", "The electrons with a U may settle in several states, and this is the lowest that a search found in this cell."]}, "run_times": {"this_property": ["r²SCAN+U single point with electric field gradients (72 atoms, 48 k-points, spin-polarised): 9.3 min on 16 vCPUs (Intel Xeon).", "r²SCAN+U single point (72 atoms, 48 k-points, spin-polarised): 8.7 min on 16 vCPUs (Intel Xeon).", "Together these used 4.8 vCPU-hours."]}}